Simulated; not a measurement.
{"formula": "Hf2AuAl", "space_group": "P4/mmm", "property": "orbital make-up of the electronic states", "method": {"name": "r²SCAN, with Löwdin's projections of the states", "program": "our DFT code", "known_error": "In our tests on 61 crystals, our DFT code and VASP agreed within 0.05 eV on a centre and 1 point on a share nine times in ten, but another choice of orbitals often changes a share by 10 to 60% of itself, and typically moves a centre by 0.1 eV, or by 0.3 for an early metal's d and 0.7 for a metal's p."}, "notes": ["Our DFT code projects the states on free atoms' orbitals, made orthogonal by Löwdin's method, and our own script averages over energy, so counts and shares are approximate.", "A shell's centre is the mean energy of the middle 80% of its filled states, over all its element's atoms, and its marks are the means around their 10% and 90% points. Its count includes its share of the bonds, so a formally empty shell has one too.", "Energies are from the Fermi level, and states are counted down to −12 eV, or −17 for Hf 5d and Al 3p. A shell may have gaps between its marks, so its centre is a mean and needn't be a level. Weight in a distant band can pull a mark far out, and the centre too.", "Densities of states are of both spins, and are converged to about 5%, except beside narrow peaks and in dips. Those at the Fermi level are averaged over about 0.1 eV, so beside a steep edge they take in its tail.", "The rest of the states lies in shells that aren't named, such as most elements' outer s, or in no orbital, as between the atoms. Most metals' empty p shells aren't projected on, so their neighbours' counts and shares take in part of that weight.", "These states are calculated without spin–orbit coupling, which would split Au 5d and Hf 5d."], "structure": {"cell": {"a": 3.039, "c": 8.125}, "sites": [["Hf", "2g", 0, 0, 0.251], ["Au", "1c", 0.5, 0.5, 0], ["Al", "1d", 0.5, 0.5, 0.5]], "relaxed_in": "r²SCAN", "starting_structure": "a calculated one from the Alexandria database"}, "values": {"filled_shells": {"Hf 5d": {"electrons_per_atom": 3.2, "centre_eV": -2.21, "lower_mark_eV": -5.9, "upper_mark_eV": -0.3}, "Au 5d": {"electrons_per_atom": 9.5, "centre_eV": -5.35, "lower_mark_eV": -6.4, "upper_mark_eV": -3.6}, "Al 3p": {"electrons_per_atom": 2.3, "centre_eV": -3.07, "lower_mark_eV": -6.7, "upper_mark_eV": -1.0}}, "states_at_the_fermi_level_per_eV_per_atom": 0.76, "mean_states_per_eV_per_atom_in_ranges_from_the_fermi_level": {"−1.5 to 0 eV": 0.71, "−0.3 to 0 eV": 0.59, "0 to 0.3 eV": 0.82, "0 to 1.5 eV": 0.61}, "shares_at_the_fermi_level_percent": {"Hf 5d": 79, "Al 3p": 5, "Au 5d": 4, "the rest": 12}, "states_at_the_fermi_level_per_eV_per_atom_of_its_element": {"Hf 5d": 1.2, "Au 5d": 0.13, "Al 3p": 0.16}}, "ground_state": {"method": "r²SCAN", "program": "our DFT code", "energy_above_hull_meV_per_atom": 96, "magnetic_order": "none"}, "notes_on_the_results": {"notes": ["Within 1.5 eV of the Fermi level the density of states, per eV and atom and averaged over about 0.1 eV, is highest (0.94) at −1.15 eV. It stays above half of that from −1.48 to +1.28 eV. Within 1.5 eV of the Fermi level it is lowest (0.42) at the upper end of that range."]}, "run_times": {"this_property": ["Our DFT code, r²SCAN single point with density of states (4 atoms, 720 k-points, 3,872-point k-mesh for the density of states): 37 s on 4 vCPUs (Intel Xeon)."]}}